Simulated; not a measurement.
{"formula": "PuB2C", "space_group": "R-3m", "property": "orbital make-up of the electronic states", "method": {"name": "r²SCAN, with Löwdin's projections of the states", "program": "our DFT code", "known_error": "In our tests on 61 crystals, our DFT code and VASP agreed within 0.05 eV on a centre and 1 point on a share nine times in ten, but another choice of orbitals often changes a share by 10 to 60% of itself, and typically moves a centre by 0.1 eV, or by 0.3 for an early metal's d and 0.7 for a metal's p."}, "notes": ["Our DFT code projects the states on free atoms' orbitals, made orthogonal by Löwdin's method, and our own script averages over energy, so counts and shares are approximate.", "A shell's centre is the mean energy of the middle 80% of its filled states, over all its element's atoms, and its marks are the means around their 10% and 90% points. Its count includes its share of the bonds, so a formally empty shell has one too.", "Energies are from the Fermi level, and states are counted down to −12 eV, or −17 for Pu 6d, B 2p and C 2p. A shell may have gaps between its marks, so its centre is a mean and needn't be a level. Weight in a distant band can pull a mark far out, and the centre too.", "In reality the 5f states of Pu are much changed by spin–orbit coupling and by correlation, which are left out, so their figures are only a rough guide.", "Densities of states are of both spins, and are converged to about 5%, except beside narrow peaks and in dips. Those at the Fermi level are averaged over about 0.1 eV, so beside a steep edge they take in its tail.", "The rest of the states lies in shells that aren't named, such as most elements' outer s, or in no orbital, as between the atoms. Most metals' empty p shells aren't projected on, so their neighbours' counts and shares take in part of that weight.", "The d shell of Pu is wide enough to take in part of the neighbours' states, so its weight in the filled states and at the Fermi level can be too high.", "The remaining notes are on the crystal's structure and ground state.", "A partly filled 5f shell has several states in r²SCAN, and a calculation can end in one that is up to 0.1 eV per atom above the lowest, with another gap and another ranking of the magnetic orders. In our tests, r²SCAN's volumes for metals with moments on plutonium ran from 6% too small to 10% too large.", "The ground state's moments on plutonium are the spins alone, without the orbital moments that spin–orbit coupling brings. The real moments on plutonium, and their order, may be quite different, and in many such metals they vanish.", "DFT can miss strong correlation in the 5f bands of plutonium, so the real states at the Fermi level may be quite different.", "r²SCAN can give a metal moments that are too large, or that the real one lacks, and can choose the wrong order."], "caution": "The crystal's structure or ground state is in some doubt; see the notes after the results.", "structure": {"cell": {"a": 6.586, "c": 11}, "sites": [["Pu", "3a", 0, 0, 0], ["Pu", "6c", 0, 0, 0.3105], ["B", "18g", 0.2738, 0, 0.5], ["C", "9d", 0.5, 0, 0.5]], "relaxed_in": "r²SCAN", "starting_structure": "a calculated one from the Materials Project"}, "values": {"filled_shells": {"Pu 6d": {"electrons_per_atom": 2.0, "centre_eV": -4.47, "lower_mark_eV": null, "upper_mark_eV": -0.8}, "Pu 5f": {"electrons_per_atom": 5.2, "centre_eV": -1.13, "lower_mark_eV": -2.3, "upper_mark_eV": -0.3}, "B 2p": {"electrons_per_atom": 2.3, "centre_eV": -4.54, "lower_mark_eV": -9.9, "upper_mark_eV": -1.3}, "C 2p": {"electrons_per_atom": 3.1, "centre_eV": -4.71, "lower_mark_eV": -9.3, "upper_mark_eV": -1.4}}, "states_at_the_fermi_level_per_eV_per_atom": 0.63, "mean_states_per_eV_per_atom_in_ranges_from_the_fermi_level": {"−1.5 to 0 eV": 0.92, "−0.3 to 0 eV": 0.6, "0 to 0.3 eV": 0.65, "0 to 1.5 eV": 0.53}, "shares_at_the_fermi_level_percent": {"Pu 5f": 77, "Pu 6d": 11, "B 2p": 8, "C 2p": 3, "the rest": 1}, "states_at_the_fermi_level_per_eV_per_atom_of_its_element": {"Pu 6d": 0.26, "Pu 5f": 1.92, "B 2p": 0.11, "C 2p": 0.078}}, "ground_state": {"method": "r²SCAN", "program": "our DFT code", "energy_above_hull_meV_per_atom": 0, "magnetic_order": "ferrimagnetic", "kind_of_order_is_decided_in_this_method": false}, "notes_on_the_results": {"notes": ["Part of Pu 6d lies far down, among the s bands, which pull its lower mark down to −12.1 eV, so that isn't given as a value.", "Within 1.5 eV of the Fermi level the density of states, per eV and atom and averaged over about 0.1 eV, is highest (1.97) at −1.25 eV. It stays above half of that from −1.43 to −0.93 eV. Within 1.5 eV of the Fermi level it is lowest (0.35) at −0.30 eV.", "The remaining notes are on the crystal's structure and ground state.", "The magnetic order is undecided, since most of the net moment is that of Pu spins, alone or in chains or layers, on which the other spins' couplings largely cancel, and no order was obtained that differs only in that these alternate.", "In its magnetic order, a distortion shifts atoms by up to 0.01 Å, which is averaged out in the structure that is given."]}, "run_times": {"this_property": ["Our DFT code, r²SCAN single point with density of states (12 atoms, 7×7×7 k-mesh, 13×13×13 k-mesh for the density of states, spin-polarised): 62 s on 16 vCPUs (AMD EPYC)."]}}